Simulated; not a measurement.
{"formula": "BaAgAuSnSe4", "space_group": "C2", "property": "band gap under pressure", "method": {"name": "r²SCAN+rVV10, from cells of slightly less and more volume with the shape and atoms relaxed, at 0 K", "program": "dft", "known_error": "In our tests of r²SCAN on nine mostly stiff crystals without moments, the gap's dE/d ln V was on average 1.0 eV from the measured one and its dE/dP 7 meV per GPa, though a soft crystal's error per GPa can be many times that."}, "notes": ["The slopes leave out spin–orbit coupling, which can change them.", "The remaining notes are on the crystal's structure and ground state.", "r²SCAN+rVV10 puts Cu's and Ag's filled d levels too high, so such a compound's gap is typically 0.6 to 1.1 eV too narrow, and can close."], "values": {"gap_slope_with_pressure_meV_per_GPa": -128, "gap_slope_with_log_volume_eV": 4.11, "least_direct_gap_slope_with_log_volume_eV": 4.13, "hydrostatic_bulk_modulus_GPa": 32.1}, "structure": {"cell": {"a": 10.157, "b": 8.412, "c": 7.007, "beta": 130.7}, "sites": [["Ag", "2a", 0, 0, 0], ["Ba", "2b", 0, 0.3293, 0.5], ["Au", "2a", 0, 0.6582, 0], ["Sn", "2b", 0, 0.8307, 0.5], ["Se", "4c", 0.189, 0.6562, 0.896], ["Se", "4c", 0.1906, 0.0087, 0.4785]], "relaxed_in": "r²SCAN+rVV10", "starting_structure": "a calculated one from the Open Quantum Materials Database"}, "ground_state": {"method": "r²SCAN+rVV10", "program": "dft", "energy_above_hull_meV_per_atom": 13, "band_gap_eV": 0.5, "band_gap_with_spin_orbit_eV": 0.48, "magnetic_order": "none"}, "notes_on_the_results": {"notes": ["With 2% less and more volume (steps of 0.02 in ln V), and the shape and atoms relaxed, the pressure changes by +0.68 and −0.61 GPa, which is a bulk modulus of 32.1 GPa. Each 1% of volume changes a by 0.29%, b by 0.42% and c by 0.08%, and the angles too.", "The r²SCAN+rVV10 gap changes by −83 meV when squeezed and by +81 meV when stretched, so dE/d ln V is 4.11 eV and dE/dP is −128.0 meV per GPa.", "The least direct gap changes by −82 meV when squeezed and by +83 meV when stretched, so its dE/d ln V is 4.13 eV and its dE/dP is −128.7 meV per GPa."]}, "run_times": {"this_property": ["r²SCAN+rVV10 relaxation in a fixed cell, 7 runs (8 atoms, 180 k-points): from 15 s (1 step) to 41 s (5 steps) on 16 vCPUs (AMD EPYC), summing to 3.3 min.", "r²SCAN+rVV10 single point with band energies, 3 runs (8 atoms, bands at 59 k-points): from 13 s (96 k-points) to 15 s (100 k-points) on 16 vCPUs (AMD EPYC), summing to 41 s.", "Together these used 63 vCPU-minutes."]}}